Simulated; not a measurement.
{"formula": "W3Al", "space_group": "Pm-3n", "property": "surface energy and work function", "of": {"face": "(2 1 1)", "termination": "W, with WAl at 0.51 Å beneath it as cut"}, "method": {"name": "r²SCAN on a slab", "program": "dft", "known_error": "In our r²SCAN tests, work functions were 0.2 eV too low on average and up to 0.7 (37 faces of 16 crystals), and five elements' mean surface energies within 21% of measurement; compounds' are untested."}, "notes": ["The surface stress is rough: in our test on one face of a metal, it went from 0.8 to 1.9 N/m with the mesh and the thickness.", "The cut breaks 33.0 W–W (2.49 to 3.04 Å) and 26.4 W–Al (2.78 Å) bonds per nm², for the two new faces together.", "The slab is bare and stoichiometric. A learned potential (PET-OMat) chose its cut and starting positions, from which r²SCAN relaxed it. A reconstruction may have been missed, and no other thickness was tried.", "The values leave out spin–orbit coupling."], "values": {"surface_energy_J_per_m2": 3.17, "work_function_eV": 4.45, "tensile_surface_stress_averaged_over_directions_N_per_m": 3.5, "outer_atoms_move_out_from_slab_middle_A": {"W": -0.25}}, "structure": {"cell": {"a": 4.972}, "sites": [["W", "6c", 0.25, 0, 0.5], ["Al", "2a", 0, 0, 0]], "relaxed_in": "r²SCAN", "starting_structure": "a calculated one from the Alexandria database", "slab": {"atoms": 48, "thickness_A": 12.2, "surface_cell": {"a": 7.03, "b": 8.61, "gamma": 90.0}}}, "ground_state": {"method": "r²SCAN", "program": "dft", "energy_above_hull_meV_per_atom": 0, "magnetic_order": "none"}, "run_times": {"this_property": ["The learned potential PET-OMat, first guess at the structure, which DFT may not use (8 atoms): 9 s on 4 vCPUs (AMD EPYC).", "The learned potential PET-OMat, screening and relaxations of candidate slabs, 3 runs (at most 112 atoms): from 46 s (1 face) to 2.9 min (8 faces) on 16 vCPUs (AMD EPYC), summing to 4.7 min.", "r²SCAN relaxation in a fixed cell, 5 runs (cell with vacuum): from 44 s (48 atoms, 36 k-points, 7 steps) to 1.9 min (48 atoms, 30 k-points, 6 steps) on 16 vCPUs, summing to 6.7 min.", "r²SCAN single point, 6 runs: from 16 s (16 atoms, 896 k-points) to 1.7 min (48 atoms, 56 k-points, cell with vacuum) on 16 vCPUs, summing to 5.0 min.", "r²SCAN single point, 3 runs (8 atoms): from 24 s (1,694 k-points) to 63 s (1,792 k-points) on 4 vCPUs (Intel Xeon), summing to 2.4 min.", "Together these used 4.6 vCPU-hours.", "These runs were for 5 cuts of its faces together."]}}